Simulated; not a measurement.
{"formula": "La2AlSn2", "space_group": "Immm", "property": "electric field gradients and quadrupole couplings", "method": {"name": "r²SCAN", "program": "dft", "known_error": "In our tests on 74 crystals, none a known magnet or with a U, 83 quadrupole couplings lay typically 10% from the measured ones, but small ones can be far off, and in four salts with nearly degenerate d orbitals Fe's Mössbauer splittings were mostly 1.6 to 3 times too large."}, "notes": ["The gradients are for atoms at rest. Vzz is the tensor's principal value of largest size. A coupling is the size of eQVzz/h, for the isotope's tabulated quadrupole moment Q (Stone, IAEA, INDC(NDS)-0833, 2021).", "Spin–orbit coupling is left out, which can move the gradients at and beside Sn. In our tests it moved some heavy elements' by next to nothing, and Bi's in Bi₂Se₃ by over half.", "The gradients are those of the magnetic state, whose order, uneven filling of the orbitals or slight distortion can give a site a gradient or an asymmetry that the structure's symmetry forbids. Where it makes a site's atoms differ, the largest is given. An NQR line leaves out the hyperfine field of that order, which would split it."], "caution": "Some of these results are doubtful; see the notes after them.", "structure": {"cell": {"a": 4.492, "b": 6.621, "c": 9.706}, "sites": [["La", "4i", 0, 0, 0.2901], ["Al", "2b", 0, 0.5, 0.5], ["Sn", "4g", 0, 0.2698, 0]], "relaxed_in": "r²SCAN", "starting_structure": "a guess, made by putting other elements into a structure that a learned potential had relaxed, and scaling its cell"}, "values": {"sites": {"La": {"Vzz_1e21_V_per_m2": 1.94, "asymmetry": 0.55, "isotope": "139La", "quadrupole_coupling_size_MHz": 9.65, "highest_NQR_line_MHz": 2.0}, "Al": {"Vzz_1e21_V_per_m2": -1.98, "asymmetry": 0.51, "Vzz_axis": "along c", "isotope": "27Al", "quadrupole_coupling_size_MHz": 7.03, "highest_NQR_line_MHz": 2.01}, "Sn": {"Vzz_1e21_V_per_m2": -19.9, "asymmetry": 0.93}}}, "ground_state": {"method": "r²SCAN", "program": "dft", "energy_above_hull_meV_per_atom": 69, "magnetic_order": "ferromagnetic"}, "notes_on_the_results": {"notes": ["By Löwdin's projections, Al's p orbital along the axis of Vzz holds 0.93 electrons, and the two across it 0.65 each on average. These counts move charge from anions to cations, so they compare only between sites with like neighbours, and to about 0.03 electron. In our tests such counts followed large changes of a gradient, but not always those of about 10%.", "At La and Sn, a coarser mesh of k-points may change the gradient by up to a quarter, or by 0.04 × 10²¹ V/m² where it is small.", "Where the asymmetry is near 1, Vzz's sign and axis say little.", "The remaining notes are on the crystal's structure and ground state.", "DFT often gives a metal weak moments that the real one lacks, so this one's may not be real."]}, "run_times": {"this_property": ["r²SCAN single point with electric field gradients, 2 runs (5 atoms, spin-polarised): 29 s (1,536 k-points) and 56 s (3,000 k-points) on 16 vCPUs (AMD EPYC).", "r²SCAN single point (5 atoms, 648 k-points, spin-polarised): 56 s on 4 vCPUs (AMD EPYC).", "Together these used 26 vCPU-minutes."]}}